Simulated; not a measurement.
{"formula": "Mg2CoIr5B2", "space_group": "P4/mbm", "property": "surface energy and work function", "of": {"face": "(1 1 0)", "termination": "half a plane of Co, with MgIr2 at 0.96 Å beneath it as cut"}, "method": {"name": "r²SCAN on a slab", "program": "dft", "known_error": "In our r²SCAN tests on four faces of Fe and Ni, work functions were 0.25 to 1.0 eV too low, and Fe's mean surface energy matched measurement; other magnets' are untested."}, "notes": ["The slab was started in the crystal's magnetic order, and no other was tried at the face.", "The surface stress is rough: in our test on one face of a metal, it went from 0.8 to 1.9 N/m with the mesh and the thickness.", "The moments are sizes, for each element's outermost atoms, however deep those lie. Each is within a sphere whose radius is about 0.4 of its atom's shortest bond, so a change in that bond at the face changes the value by that alone.", "The cut leaves half of one plane on each side, and a face that ends in a whole plane can have very different values.", "The cut breaks 20.7 Co–Ir (2.57 Å), 20.7 Mg–Ir (2.80 Å), 10.4 Ir–Ir (3.00 Å) and 5.2 Mg–B (2.61 Å) bonds per nm², for the two new faces together.", "The slab is bare and stoichiometric. A learned potential (PET-OMat) chose its cut and starting positions, from which r²SCAN relaxed it. A reconstruction may have been missed, and no other thickness was tried.", "The values leave out spin–orbit coupling.", "The remaining notes are on the crystal's structure and ground state.", "r²SCAN can give a metal moments that are too large, or that the real one lacks, and can choose the wrong order."], "caution": "Some of these results are doubtful; see the notes after them.", "values": {"surface_energy_J_per_m2": 2.16, "work_function_eV": 4.51, "tensile_surface_stress_averaged_over_directions_N_per_m": 2.3, "outer_atoms_move_out_from_slab_middle_A": {"Co": -0.13}, "moment_within_spheres_of_topmost_atoms_μB": {"Co": 2.18}, "their_moment_within_spheres_in_the_crystal_μB": {"Co": 2.3}}, "structure": {"cell": {"a": 9.376, "c": 2.908}, "sites": [["Mg", "4g", 0.1764, 0.6764, 0], ["Co", "2a", 0, 0, 0], ["Ir", "2c", 0, 0.5, 0.5], ["Ir", "8j", 0.0713, 0.2144, 0.5], ["B", "4g", 0.3735, 0.8735, 0]], "relaxed_in": "r²SCAN", "starting_structure": "a calculated one from the Materials Project", "slab": {"atoms": 80, "thickness_A": 13.3, "surface_cell": {"a": 5.82, "b": 13.26, "gamma": 90.0}}}, "ground_state": {"method": "r²SCAN", "program": "dft", "energy_above_hull_meV_per_atom": 0, "magnetic_order": "antiferromagnetic"}, "notes_on_the_results": {"notes": ["The final run, on a finer mesh than the relaxation's, leaves forces of up to 0.13 eV/Å, so the moves are rough.", "Another cut of this face gives 2.21 J/m², as the mean of its two sides."]}, "run_times": {"this_property": ["The learned potential PET-OMat, first guess at the structure, which DFT may not use (40 atoms): 9 s on 4 vCPUs (Intel Xeon).", "The learned potential PET-OMat, screening and relaxations of candidate slabs, 3 runs (at most 96 atoms): from 37 s (1 face) to 72 s (3 faces) on 16 vCPUs (Intel Xeon), summing to 2.5 min.", "r²SCAN relaxation in a fixed cell, 5 runs (80 atoms, spin-polarised, cell with vacuum, 6 steps): from 92 s (16 k-points) to 46 min (28 k-points) on 16 vCPUs, summing to 69 min.", "r²SCAN single point, 8 runs (spin-polarised): from 98 s (80 atoms, 36 k-points, cell with vacuum) to 9.9 min (80 atoms, 50 k-points, cell with vacuum) on 16 vCPUs, summing to 36 min.", "Together these used 29 vCPU-hours.", "These runs were for 5 cuts of its faces together."]}}